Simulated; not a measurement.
{"formula": "Ba2Pd3Al9", "space_group": "C2/c", "property": "plasma frequency and Fermi velocity", "method": {"name": "r²SCAN", "program": "The DFT code and BoltzTraP2 26.3.1", "known_error": "In our tests on 28 metals, its plasma frequencies missed the measured ones by 13% in the median and were mostly too high, most of all in the magnets Fe and FeSn, at 1.7 and 2.6 times the measured."}, "notes": ["BoltzTraP2 interpolated the bands from 2114 irreducible k-points. The sums over the Fermi surface are at 300 K, without spin–orbit coupling. The plasma frequency is Drude's, unscreened. All electrons are taken to have one mean free path λ, which isn't calculated. Correlations that make electrons heavier are left out."], "values": {"plasma_frequency_eV": 2.77, "rms_fermi_velocity_1e5_m_per_s": 4.9, "resistivity_times_mean_free_path_1e-16_ohm_m2": 33.5, "lowest_plasma_frequency_eV": 1.83, "highest_plasma_frequency_eV": 3.16, "resistivity_times_mean_free_path_along_best_axis_1e-16_ohm_m2": 26.7, "resistivity_times_mean_free_path_along_worst_axis_1e-16_ohm_m2": 68.9}, "structure": {"cell": {"a": 13.734, "b": 7.829, "c": 10.969, "beta": 115.08}, "sites": [["Ba", "8f", 0.169, 0.083, 0.2489], ["Pd", "4c", 0.25, 0.25, 0], ["Pd", "8f", 0.0833, 0.2476, 0.5006], ["Al", "4e", 0, 0.38, 0.25], ["Al", "8f", 0.0604, 0.0914, 0.9273], ["Al", "8f", 0.0935, 0.4165, 0.0358], ["Al", "8f", 0.0978, 0.3247, 0.7462], ["Al", "8f", 0.2206, 0.4214, 0.4314]], "relaxed_in": "r²SCAN", "starting_structure": "a calculated one from the Alexandria database"}, "ground_state": {"method": "r²SCAN", "program": "dft", "energy_above_hull_meV_per_atom": 79, "magnetic_order": "none"}, "notes_on_the_results": {"notes": ["The plasma frequency is 3.16 eV at 10° from a, 3.12 along b and 1.83 at 10° from the normal to the ab plane, with a root mean square of 2.77. On their own k-mesh, these sums have 0.23 states per eV and atom at the Fermi level.", "The resistivity times λ is 68.9 × 10⁻¹⁶ Ω m² at 10° from the normal to the ab plane and 26.7 across that direction, with a harmonic mean of 33.5."]}, "run_times": {"this_property": ["r²SCAN single point with band energies, 12 runs (28 atoms, 100 k-points): from 30 s (bands at 44 k-points) to 1.8 min (bands at 705 k-points) on 16 vCPUs, summing to 15 min.", "BoltzTraP2, band interpolation and Boltzmann transport, 5 runs (28 atoms, 7 bands): from 3 s (44 irreducible k-points) to 20 s (2,114 irreducible k-points) on 4 vCPUs (AMD EPYC), summing to 36 s.", "Together these used 3.9 vCPU-hours."]}}